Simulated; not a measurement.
{"formula": "TlAsCl4", "space_group": "P2_1/c", "property": "Bader charges", "method": {"name": "r²SCAN+rVV10, with Bader's analysis of the density", "program": "our DFT code", "known_error": "In our tests on over 100 crystals, our DFT code's and VASP's mean charges of an element differed by 0.01 e in the median, and by about 0.3 e at most, in perchlorates, where our DFT code's match a calculation with all the electrons."}, "notes": ["Sites are numbered by element in the order of the structure's list, and are given only where an element's atoms differ by 0.05 e or more.", "A Bader charge is not an oxidation state: in a salt it's usually smaller, and in an alloy it also counts how the atoms share the space.", "Our own script averages the atoms' charges, and gives any maximum of the density on a bond between two like atoms of a non-metal or metalloid to those atoms.", "The values leave out spin–orbit coupling.", "The remaining notes are on the crystal's structure and ground state.", "Without spin–orbit coupling, the gap in r²SCAN+rVV10 of a halide of Tl or Pb is typically about 10% too narrow."], "structure": {"cell": {"a": 7.795, "b": 11.465, "c": 8.082, "beta": 107.85}, "sites": [["Tl", "4e", 0.0956, 0.1895, 0.1113], ["As", "4e", 0.3131, 0.6051, 0.8617], ["Cl", "4e", -0.0047, 0.5583, 0.7593], ["Cl", "4e", 0.2675, 0.7133, 0.2482], ["Cl", "4e", 0.3461, 0.1448, 0.4916], ["Cl", "4e", 0.3732, 0.5279, 0.6364]], "relaxed_in": "r²SCAN+rVV10", "starting_structure": "a calculated one from the Alexandria database"}, "values": {"mean_charges_e": {"Tl": 0.76, "As": 1.37, "Cl": -0.53}, "charges_of_unlike_sites_e": {"Cl1": -0.57, "Cl2": -0.5, "Cl3": -0.61, "Cl4": -0.46}, "mean_basin_volumes_Å3": {"Tl": 29.9, "As": 16.6, "Cl": 30.9}}, "ground_state": {"method": "r²SCAN+rVV10", "program": "our DFT code", "energy_above_hull_meV_per_atom": 33, "magnetic_order": "none"}, "run_times": {"this_property": ["Our DFT code, r²SCAN+rVV10 single point with Bader charges (24 atoms, 60 k-points): 31 s on 16 vCPUs (Intel Xeon)."]}}